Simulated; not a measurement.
{"formula": "C6H8BrN", "space_group": "Pnma", "property": "Bader charges", "method": {"name": "r²SCAN+rVV10, with Bader's analysis of the density", "program": "our DFT code", "known_error": "In our tests on over 100 crystals, our DFT code's and VASP's mean charges of an element differed by 0.01 e in the median, and by about 0.3 e at most, in perchlorates, where our DFT code's match a calculation with all the electrons."}, "notes": ["Sites are numbered by element in the order of the structure's list, and are given only where an element's atoms differ by 0.05 e or more.", "A Bader charge is not an oxidation state: in a salt it's usually smaller, and in an alloy it also counts how the atoms share the space.", "Our own script averages the atoms' charges, and gives any maximum of the density on a bond between two like atoms of a non-metal or metalloid to those atoms.", "The remaining notes are on the crystal's structure and ground state.", "In a crystal of molecules, the gap in r²SCAN+rVV10 was typically 35 to 45% narrower than by G₀W₀ in our tests."], "values": {"mean_charges_e": {"C": 0.16, "H": 0.14, "N": -1.38, "Br": -0.74}, "charges_of_unlike_sites_e": {"C1": 0.46, "C2": -0.03, "C3": 0.02, "C4": 0.51, "C5": -0.03, "C6": 0.05, "H1": 0.14, "H2": 0.1, "H3": 0.11, "H4": 0.13, "H5": 0.5, "H6": 0.04, "H7": 0.06}, "mean_basin_volumes_Å3": {"C": 10.2, "H": 5.8, "N": 12.9, "Br": 43.5}}, "structure": {"cell": {"a": 12.748, "b": 6.211, "c": 8.278}, "sites": [["C", "4c", 0.0213, 0.25, 0.0124], ["C", "4c", 0.0737, 0.25, 0.7356], ["C", "4c", 0.1002, 0.25, 0.8989], ["C", "4c", 0.3933, 0.25, 0.6925], ["C", "4c", 0.4358, 0.25, 0.986], ["C", "4c", 0.469, 0.25, 0.8133], ["H", "4c", 0.0358, 0.25, 0.1414], ["H", "4c", 0.1344, 0.25, 0.6434], ["H", "4c", 0.1808, 0.25, 0.94], ["H", "4c", 0.3101, 0.25, 0.7168], ["H", "4c", 0.3599, 0.25, 0.4514], ["H", "4c", 0.5038, 0.25, 0.066], ["H", "8d", 0.1129, 0.6091, 0.5113], ["N", "4c", 0.4211, 0.25, 0.537], ["Br", "4c", 0.222, 0.25, 0.3115]], "relaxed_in": "r²SCAN+rVV10", "starting_structure": "a measured one from the Crystallography Open Database"}, "ground_state": {"method": "r²SCAN+rVV10", "program": "our DFT code", "energy_above_hull_meV_per_atom": 161, "magnetic_order": "none"}, "notes_on_the_results": {"notes": ["The remaining notes are on the crystal's structure and ground state.", "Its volume ends 7% smaller than in the measured structure from which it began. The calculation leaves out thermal and zero-point expansion."]}, "run_times": {"this_property": ["Our DFT code, r²SCAN+rVV10 single point with Bader charges (64 atoms, 72 k-points): 43 s on 16 vCPUs (Intel Xeon)."]}}